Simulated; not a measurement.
{"material": "amorphous SiO₂/largely crystalline HfO₂ with an oxide layer of 50% Ca and 50% V", "family": "dipole layers between amorphous silica and largely crystalline hafnia", "design": {"dopant": "V", "codopant": "Ca", "share": 50}, "added_cations_1e14_per_cm2": {"Ca": 3.63, "V": 3.63}, "method": "Learned potentials made this structure. NEP89 quenched the two films, and PET-MAD relaxed them, and then, with every mass set to 25 u, melted the middle of the stack at 5000 K, held it at 3200 K for 4.5 ps, cooled it to 1400 K in 9 ps and then to 100 K, and relaxed it. r²SCAN at 500 eV (PAW, Γ point, dipole correction) then relaxed it for up to 12 steps, towards 0.12 eV/Å. Atoms tagged 0 stayed where the potentials put them, and those tagged 2 moved as one body. The undoped stacks' and crystalline oxides' values were calculated beforehand in the DFT code, with the same PAW files. A threshold shift is the vacuum step of a blank, which is the same stack with a layer of HfO₂, less this stack's.", "check_against_measurements": "This method missed its check: for six elements, differences between mean shifts were 0.32 V off, where 0.25 was allowed and predicting no change gives 0.44. That supports a large change's direction, and not its size. The other quantities are unchecked. No measured shift was compared for Ca. No measured shift was compared for V.", "limits": "There is no silicon channel, gate metal or fixed charge, and the layer was put at the interface by hand. The potentials have no explicit long-range electrostatics. PET-MAD's energies favour large dipoles more than r²SCAN's do, so it probably exaggerates differences between layers. The slab's free faces can set its gap. The melt's height is fixed by an assumed volume for each oxide, which the added thickness mostly repeats.", "note": "This is one small glass. Its step scatters from glass to glass by 0.6 to 1.2 V, depending on the layer, so only the mean of many is a prediction. A state's shares are as the DFT code divides it among the atoms, and another division would give other shares.", "zero_of_the_shifts": "The blank only adds HfO₂ to HfO₂, which should shift nothing, yet its vacuum step lies 0.26 ± 0.05 V from that of the stack with no layer, for an unknown cause. So the zero of these shifts is unsure by about that much, and those from the blank were mostly more negative than the measured ones.", "threshold_shift_of_all_cells_V": {"mean": -0.454, "standard_error": 0.074, "cells": 126, "mean_from_the_stack_with_no_layer": -0.197}, "r2SCAN": {"vacuum_step_hafnia_less_silica_eV": -0.657, "slab_gap_eV": 2.983, "highest_filled_state_shares": {"O": 0.94, "Si": 0.0, "Hf": 0.05, "Ca": 0.01, "V": 0.0}, "lowest_empty_state_shares": {"O": 0.27, "Si": 0.0, "Hf": 0.04, "Ca": 0.0, "V": 0.69}, "threshold_shift_V": -0.836, "largest_force_left_eV_per_angstrom": 0.327, "dopants": {"Ca": {"effective_coordination_number": 4.9, "oxygen_bond_angstrom": 2.31, "share_of_its_oxygens_on_Si": 0.29, "share_of_its_oxygens_on_Hf": 0.41}, "V": {"effective_coordination_number": 3.68, "oxygen_bond_angstrom": 1.709, "share_of_its_oxygens_on_Si": 0.0, "share_of_its_oxygens_on_Hf": 0.62}}, "Si_O_Si_bridges": 47, "oxygens_on_one_Si": 2, "O_O_bonds": 0}, "HSE06_on_that_structure": {"vacuum_step_hafnia_less_silica_eV": -0.695, "slab_gap_eV": 4.233}, "structure_from_the_learned_potentials": {"cell_angstrom": [10.5, 10.5, 30.0], "elements": "O Si Si O O Si Si O O Si O O Si O O O O O Si O O O O O O O O O Si O O Si O O O Si Si O O O Si O O O Si O O Si O O Si Si Si O Si O O O O Si O O Si Si Si O Si Si O O O O Hf Hf O Hf Hf O O O Hf Hf O O O O O O O O O O Hf O O O Hf Hf Hf O O O O O O Hf O Hf O O O O O O O O O Hf Hf Hf O O O Hf O O O Hf O O Hf Hf Hf O O Hf O O Hf O O Hf O Hf O Ca O Ca V O O O O Ca V O O O O Ca O O O V V O", "tags": "1000101111101001001100001010101011101111000010000101110001101010001001101211121122121222121222211212211122211212112222212111111212112122221111221111111111111111111111", "positions_angstrom": [[10.315, 0.1, 10.216], [2.773, 7.508, 6.381], [5.548, 6.995, 7.185], [3.584, 1.217, 8.126], [2.48, 1.729, 10.427], [3.217, 6.475, 8.891], [10.328, 4.958, 10.888], [0.36, 9.179, 18.46], [4.175, 10.178, 10.252], [4.592, 9.8, 11.794], [8.307, 2.501, 9.535], [2.497, 7.604, 7.98], [1.696, 2.524, 11.6], [8.548, 8.969, 6.223], [0.393, 4.509, 6.959], [0.378, 9.213, 12.453], [6.854, 7.806, 7.697], [10.115, 5.268, 9.322], [3.819, 1.167, 9.71], [4.667, 8.167, 11.918], [9.142, 8.653, 8.793], [6.147, 5.694, 6.423], [2.276, 0.732, 5.993], [8.913, 0.657, 7.76], [6.37, 7.394, 20.735], [10.33, 0.14, 5.615], [0.62, 1.455, 12.258], [8.212, 4.478, 7.666], [10.29, 0.125, 11.838], [4.796, 1.503, 5.843], [9.024, 4.247, 11.524], [2.027, 4.667, 6.913], [3.003, 6.708, 10.445], [8.769, 0.007, 12.34], [5.124, 2.078, 10.063], [0.05, 9.358, 9.213], [5.343, 3.68, 9.848], [3.641, 0.035, 12.831], [6.079, 10.353, 12.177], [2.197, 7.684, 12.574], [6.69, 4.342, 7.124], [7.545, 0.778, 5.499], [4.416, 7.71, 6.228], [2.776, 3.269, 6.503], [7.423, 0.513, 11.619], [5.593, 3.934, 8.266], [2.401, 5.958, 5.945], [9.656, 5.201, 7.775], [9.346, 6.672, 7.164], [7.44, 2.106, 11.926], [8.824, 0.057, 6.228], [4.041, 4.138, 12.325], [0.836, 7.824, 11.66], [0.872, 8.277, 10.112], [1.202, 10.078, 6.321], [2.55, 5.073, 8.401], [4.798, 6.534, 8.545], [0.108, 6.368, 11.695], [4.106, 4.316, 10.658], [6.364, 1.635, 6.256], [6.669, 4.256, 10.556], [6.475, 1.238, 7.839], [7.891, 3.288, 10.919], [3.366, 1.736, 6.61], [7.773, 1.135, 8.822], [0.888, 9.844, 7.911], [3.548, 7.014, 11.928], [8.456, 7.984, 7.489], [6.737, 3.186, 6.011], [3.852, 5.706, 12.785], [7.445, 0.135, 10.037], [1.851, 8.677, 5.727], [4.629, 3.284, 20.37], [4.562, 2.19, 24.075], [6.353, 5.505, 17.119], [8.018, 3.401, 20.295], [0.874, 8.567, 20.399], [2.811, 1.042, 24.499], [2.454, 10.196, 17.156], [8.083, 10.18, 18.914], [2.808, 10.108, 22.972], [6.314, 10.106, 22.97], [10.034, 6.732, 17.338], [4.561, 3.443, 22.493], [2.28, 7.333, 16.921], [6.314, 8.733, 24.44], [9.812, 8.732, 24.451], [8.072, 8.695, 22.488], [4.614, 9.97, 18.935], [2.809, 6.294, 24.5], [6.45, 2.108, 20.525], [4.562, 0.718, 22.684], [9.809, 4.852, 22.976], [8.061, 5.971, 22.68], [6.312, 1.041, 24.498], [2.753, 9.471, 20.668], [8.008, 8.61, 20.282], [4.561, 7.441, 24.072], [8.028, 6.619, 16.746], [1.053, 8.695, 22.488], [8.064, 3.445, 22.491], [9.798, 9.883, 20.805], [4.48, 7.236, 18.969], [6.305, 9.934, 20.766], [1.06, 0.722, 22.683], [2.808, 4.854, 22.978], [4.56, 5.968, 22.685], [1.173, 3.042, 20.42], [6.327, 4.667, 20.867], [6.313, 3.483, 24.446], [2.434, 2.249, 17.374], [8.063, 0.722, 22.68], [0.444, 8.767, 15.663], [9.583, 7.351, 20.442], [1.06, 3.444, 22.496], [2.807, 8.734, 24.44], [6.311, 6.293, 24.498], [8.063, 2.188, 24.073], [6.311, 4.855, 22.975], [6.177, 5.986, 19.242], [4.562, 8.693, 22.488], [1.168, 1.101, 19.505], [4.772, 4.575, 18.888], [6.322, 0.768, 18.93], [10.379, 1.102, 16.966], [9.579, 2.184, 20.064], [9.873, 4.537, 20.918], [8.063, 7.441, 24.071], [0.927, 4.241, 18.838], [9.807, 3.481, 24.45], [9.86, 0.607, 18.835], [3.083, 0.843, 18.913], [1.058, 7.442, 24.072], [2.801, 4.482, 20.832], [9.808, 6.289, 24.5], [9.811, 10.103, 22.973], [9.811, 1.038, 24.501], [1.059, 5.969, 22.684], [4.705, 8.612, 20.424], [8.175, 5.031, 18.991], [6.241, 10.204, 17.043], [10.147, 5.731, 19.308], [2.811, 3.483, 24.451], [1.06, 2.188, 24.078], [5.268, 3.467, 13.006], [5.174, 1.602, 13.995], [7.508, 7.534, 18.454], [2.837, 5.53, 18.568], [6.483, 9.541, 15.481], [4.864, 9.124, 15.054], [7.509, 8.037, 15.523], [3.037, 2.009, 20.602], [1.867, 1.119, 14.875], [4.186, 8.635, 17.137], [1.568, 1.103, 16.491], [2.726, 3.184, 12.661], [8.457, 4.587, 16.164], [0.968, 3.832, 10.978], [4.706, 1.982, 18.674], [2.278, 9.483, 14.176], [1.373, 6.868, 19.555], [7.009, 0.289, 14.581], [7.47, 2.55, 18.203], [7.123, 3.798, 16.881], [0.759, 8.053, 17.079], [6.27, 2.995, 15.788]]}, "structure_after_r2SCAN": {"cell_angstrom": [10.5, 10.5, 30.0], "elements": "O Si Si O O Si Si O O Si O O Si O O O O O Si O O O O O O O O O Si O O Si O O O Si Si O O O Si O O O Si O O Si O O Si Si Si O Si O O O O Si O O Si Si Si O Si Si O O O O Hf Hf O Hf Hf O O O Hf Hf O O O O O O O O O O Hf O O O Hf Hf Hf O O O O O O Hf O Hf O O O O O O O O O Hf Hf Hf O O O Hf O O O Hf O O Hf Hf Hf O O Hf O O Hf O O Hf O Hf O Ca O Ca V O O O O Ca V O O O O Ca O O O V V O", "tags": "1000101111101001001100001010101011101111000010000101110001101010001001101211121122121222121222211212211122211212112222212111111212112122221111221111111111111111111111", "positions_angstrom": [[10.289, 0.085, 10.234], [2.773, 7.508, 6.381], [5.548, 6.995, 7.185], [3.584, 1.217, 8.126], [2.469, 1.745, 10.419], [3.217, 6.475, 8.891], [10.319, 4.945, 10.883], [-1.113, 8.346, 19.158], [4.137, 10.213, 10.367], [4.549, 9.829, 11.917], [8.302, 2.503, 9.532], [2.497, 7.604, 7.98], [1.679, 2.507, 11.606], [8.548, 8.969, 6.223], [0.393, 4.509, 6.959], [0.294, 9.162, 12.444], [6.854, 7.806, 7.697], [10.115, 5.268, 9.322], [3.811, 1.171, 9.722], [4.647, 8.192, 12.004], [9.142, 8.653, 8.793], [6.147, 5.694, 6.423], [2.276, 0.732, 5.993], [8.913, 0.657, 7.76], [4.929, 6.577, 21.4], [10.33, 0.14, 5.615], [0.642, 1.4, 12.284], [8.212, 4.478, 7.666], [10.251, 0.104, 11.859], [4.796, 1.503, 5.843], [9.006, 4.26, 11.521], [2.027, 4.667, 6.913], [3.043, 6.721, 10.452], [8.726, 0.033, 12.365], [5.122, 2.078, 10.054], [0.05, 9.358, 9.213], [5.328, 3.681, 9.85], [3.589, 0.002, 12.997], [6.043, 10.434, 12.258], [2.166, 7.679, 12.559], [6.69, 4.342, 7.124], [7.545, 0.778, 5.499], [4.416, 7.71, 6.228], [2.776, 3.269, 6.503], [7.384, 0.538, 11.627], [5.593, 3.934, 8.266], [2.401, 5.958, 5.945], [9.656, 5.201, 7.775], [9.346, 6.672, 7.164], [7.439, 2.128, 11.926], [8.824, 0.057, 6.228], [4.034, 4.106, 12.37], [0.815, 7.806, 11.643], [0.881, 8.275, 10.101], [1.202, 10.078, 6.321], [2.55, 5.073, 8.401], [4.798, 6.534, 8.545], [0.102, 6.35, 11.682], [4.103, 4.29, 10.697], [6.364, 1.635, 6.256], [6.657, 4.259, 10.553], [6.475, 1.238, 7.839], [7.882, 3.299, 10.912], [3.366, 1.736, 6.61], [7.773, 1.135, 8.822], [0.888, 9.844, 7.911], [3.544, 7.016, 11.96], [8.456, 7.984, 7.489], [6.737, 3.186, 6.011], [3.83, 5.686, 12.795], [7.415, 0.149, 10.049], [1.851, 8.677, 5.727], [3.178, 2.446, 21.022], [3.122, 1.348, 24.737], [4.966, 4.736, 17.761], [6.591, 2.592, 20.961], [-0.572, 7.733, 21.067], [1.371, 0.2, 25.161], [0.971, 9.18, 17.858], [6.635, 9.381, 19.572], [1.368, 9.265, 23.634], [4.874, 9.264, 23.632], [8.608, 5.927, 18.066], [3.121, 2.601, 23.155], [0.875, 6.418, 17.575], [4.874, 7.891, 25.102], [8.372, 7.89, 25.113], [6.632, 7.853, 23.15], [3.233, 9.099, 19.487], [1.369, 5.452, 25.162], [5.025, 1.293, 21.153], [3.122, -0.124, 23.346], [8.369, 4.01, 23.638], [6.621, 5.129, 23.342], [4.872, 0.199, 25.16], [1.328, 8.675, 21.283], [6.577, 7.804, 20.954], [3.121, 6.598, 24.734], [6.64, 5.891, 17.442], [-0.387, 7.852, 23.15], [6.624, 2.603, 23.153], [8.352, 9.062, 21.47], [3.063, 6.407, 19.606], [4.851, 9.116, 21.42], [-0.38, -0.12, 23.345], [1.368, 4.012, 23.64], [3.12, 5.126, 23.347], [-0.272, 2.205, 21.077], [4.883, 3.845, 21.533], [4.873, 2.64, 25.108], [1.024, 1.205, 17.91], [6.623, -0.121, 23.342], [-1.041, 7.85, 16.361], [8.148, 6.524, 21.118], [-0.38, 2.601, 23.158], [1.367, 7.892, 25.102], [4.871, 5.451, 25.161], [6.623, 1.346, 24.736], [4.871, 4.013, 23.637], [4.747, 5.162, 19.917], [3.122, 7.851, 23.15], [-0.279, 0.288, 20.14], [3.359, 3.74, 19.532], [4.882, -0.034, 19.565], [8.994, 0.164, 17.545], [8.112, 1.354, 20.655], [8.446, 3.69, 21.577], [6.623, 6.598, 24.733], [-0.49, 3.403, 19.498], [8.367, 2.638, 25.112], [8.438, -0.238, 19.444], [1.633, -0.046, 19.564], [-0.382, 6.599, 24.735], [1.37, 3.648, 21.489], [8.368, 5.447, 25.163], [8.371, 9.26, 23.636], [8.371, 0.195, 25.163], [-0.381, 5.127, 23.347], [3.275, 7.796, 21.05], [6.743, 4.233, 19.669], [4.906, 9.624, 17.559], [8.737, 4.912, 19.983], [1.371, 2.641, 25.113], [-0.38, 1.346, 24.74], [5.224, 3.396, 13.079], [5.1, 1.513, 14.176], [6.082, 6.746, 19.135], [1.413, 4.71, 19.209], [5.149, 8.872, 16.06], [3.53, 8.414, 15.606], [6.088, 7.346, 16.258], [1.588, 1.166, 21.242], [0.515, 0.081, 15.41], [2.754, 7.721, 17.679], [0.17, 0.047, 17.039], [2.691, 3.168, 12.678], [7.13, 3.836, 16.898], [0.935, 3.798, 10.978], [3.232, 1.132, 19.348], [2.054, 9.443, 14.233], [-0.043, 6.046, 20.231], [5.756, -0.524, 15.02], [5.99, 1.803, 18.806], [5.755, 3.063, 17.517], [-0.613, 7.226, 17.759], [5.001, 2.323, 16.275]]}, "run_times": ["melt and quench of 2 cells with the learned potential PET-MAD, 64 runs (166 atoms): 2,355 to 5,177 s each on 4 vCPUs (AMD EPYC, Intel Xeon).", "r²SCAN relaxation, 128 runs (166 atoms): 123 to 894 s each on 16 vCPUs (AMD EPYC, Intel Xeon).", "HSE06 single point, 4 runs (166 atoms): 862 to 1,132 s each on 16 vCPUs (Intel Xeon)."]}